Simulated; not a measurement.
{"title": "Selective deposition: binding and first reactions of Hf(OtBu)₄ [tetrakis(tert-butoxo)hafnium] on amorphous Si₂N₂O with 1.7 NH₂, 3.4 OH and 3.4 NH per nm²", "notation": "A star marks what is bound to the surface. OtBu is tert-butoxo.", "series": [{"series": "Selective deposition: Hf(OtBu)₄ [tetrakis(tert-butoxo)hafnium] on each surface", "what_changes": "the surface"}, {"series": "Selective deposition: each precursor on amorphous Si₂N₂O with 1.7 NH₂, 3.4 OH and 3.4 NH per nm²", "what_changes": "the precursor"}], "method": {"slab": "The slab was cut from a glass that learned NEP potentials quenched from the melt, and that r²SCAN+rVV10 relaxed to zero stress. Its lower part is held, and the cut bonds there are capped with H. The learned PET-MAD-S 1.6 annealed both the glass and the slab's top, and r²SCAN+rVV10 then chose among several forms. For this record DFT relaxed all but the 43 held atoms of the slab's 115 (Si₃₅N₃₈H₂₄O₁₈), in a periodic cell of 10.92 by 10.79 Å at 90° (1.18 nm²) that is 35 Å high.", "dft": "Plane-wave PAW DFT, with a cutoff of 540 eV (around which the plane waves fade out), the Γ point alone, Gaussian smearing of 0.01 eV and a dipole correction. Each gas is one molecule in a box, at the same cutoff. Structures were converged on r²SCAN+rVV10's own forces, to 0.03 eV/Å unless a doubt says otherwise, by our optimiser, in which a learned potential only chooses the next point. Each energy is then a single point with a search for lower electronic states, magnetic ones included. The values in HSE06-D3(BJ), optB88-vdW, rev-vdW-DF2 and ωB97M-V are such single points on r²SCAN+rVV10's structures, and not those methods' own minima or saddles.", "search_for_poses": "Poses of the whole molecule were proposed by the learned potential PET-MAD-S 1.6.0 and another learned potential, from 240 starts and by brief heating. DFT relaxed 7 of the lowest. The bound state is the lowest that stayed whole, of those and of the reactions' own starts, and a lower one may exist.", "search_for_reactions": "The sorts of reaction were chosen by rule, from the molecule's groups and the face's sites. Each was searched with the potential PET-MAD (PET-MAD-S 1.6, learned from r²SCAN without spin), with D3(BJ) added, from many docked starts at a few sites of each kind and from the lowest poses, by climbing from half-made bonds and by driving them. A second search with a learned potential proposed further paths. DFT followed the likeliest paths of the likeliest sorts, going by their tops and by how firmly their products are held. A product is its own path's, and a lower one may lie at another site. A saddle has a negative curvature in DFT, and was followed down on both sides. No barrier was searched for between the gas, the bound state and a path's own start. A lower path, or another reaction altogether, may exist.", "warnings": "The optimiser's points go through the program's interface for dynamics, which can warn of a trajectory's energy whenever the search jumps to an unrelated structure. A real change of electronic state at a given structure shows against its single point, and is then listed as a doubt.", "states": "All of these are r²SCAN+rVV10's, unless a key names another method. An atom's number is its place in the cell, and a bonded neighbour is any atom within about 1.3 times the sum of the covalent radii, which at a saddle can be a mere contact. Energies count from the surface before the step, with any arriving gas far away. An imaginary wavenumber is from DFT's curvature along a direction that the optimiser's model gave, so its size is a lower limit. A slab's gap and edges are those of the whole thin slab at its k-points, surface states and underside included, so they aren't the material's own. Where a molecule has no bound empty level, its LUMO is a state of its box. The dipole is the whole cell's, and is positive where its positive end is on top. Lists of vibrations hold the other atoms still, and so can give a smaller imaginary one. Positions are those of the molecule and the atoms that hold it, with the vacuum along +z."}, "known_errors": ["This method's transition states missed our check against measurements: r²SCAN+rVV10 put 18 of 19, mostly of small molecules on silicon and metals, lower against the gas than experiments do, and was off by 0.38 eV on average (76% of their mean size, or 3.7 decades in a rate at 250 °C), and rev-vdW-DF2 by 0.30 eV (59%). A second check judged r²SCAN+rVV10's mean errors by pass marks that we fixed beforehand. Its measurements are mostly of small molecules, and its desorptions mostly of weakly bound ones, near 200 K. The 55 free-energy barriers to desorption from metals were 22% off, mostly too high, which passes, but is no better than guessing one value for all (rev-vdW-DF2 was 30% off, mostly too low, and misses). Without Au and Ag r²SCAN+rVV10's error is 32%, which would miss. The 31 on bare oxides and graphite were 18% off, which passes (rev-vdW-DF2 was 29% off, and misses). The 20 prefactors of desorption were 1.5 decades off, mostly too high, which only just passes, but is no better than guessing one value for all. The 16 free-energy barriers to a first reaction on metals were 26% off, mostly too low, which misses (rev-vdW-DF2 was 26% off, mostly too low, and misses). The 14 free-energy barriers to a layer's decomposition on metals were 51% off, mostly too high, which misses, and is no better than guessing one value for all (rev-vdW-DF2 was 50% off, and misses). The worst was four times too high, in a perfect layer that left its fragments no free site, and 3 more layers gave no value. The 10 chances that a precursor reacts at a collision were 4.2 decades off, too high in 8, which misses, and is no better than guessing one value for all (rev-vdW-DF2 was 4.0 decades off, too high in 8, and misses). About half of those references are our estimates from the dose that saturates a face, whereas the calculation is for its best site. The 12 chances that H₂ or CH₄ reacts at a collision with a metal were 1.6 decades off, too high in 12, which passes (rev-vdW-DF2 was 1.0 decades off, too high in 10, and passes). The 43 full layers' densities were 27% off, which misses. On metals the outcome was right for 42 of 43 molecules that react on heating, and 18 of 27 that leave whole, which misses. Another 5 of its slowest cases hadn't ended. No rate was checked for a precursor of Mo, Ru or Hf, on a native oxide, or for any precursor on a layer.", "In r²SCAN+rVV10, 39 bound states moved by 0.02 eV on average (1% of the binding), and by 0.2 eV at most. The tops of 34 fastest reactions moved by 0.11 eV (11% of the barrier): four were lower by 0.1 to 0.5 eV, and three were higher, the worst by 0.8 and 1.2 eV. Once a slower reaction's top fell by 0.5 eV, which made it the fastest. Both searches share their potentials and their rules for sites, so they can miss the same path.", "Outside the rates, energies are electronic ones, extrapolated to no smearing, with no zero-point, thermal or entropy terms and no spin–orbit coupling. They hold for this slab and coverage, and the slab's size wasn't varied for this case.", "The face is one ideal slab, without steps, defects or impurities other than any that its description names, and it carries one such molecule in each cell.", "These are calculated steps on ideal slabs, and no forecast of whether or where a film grows, even where the methods agree. A rule that we built on such steps called 22 of 50 published cases of selective deposition rightly (44%), where always saying “no selectivity” gets 25.", "The Si₂N₂O slab isn't in its lowest form. The values here count from the slab as it was prepared, unless they say otherwise."], "doubts": ["This is one patch of 1.2 nm² of one glass, whose sites differ from each other and from other patches'. Its top has tetrahedra that share an edge, which may be unusually reactive.", "Some of these results are doubtful; see the notes after them."], "binding": {"value": {"quantity": "adsorption energy, which is negative where it binds. With its sign turned it's the barrier to desorption, if none lies in the way of adsorption", "eV": {"r²SCAN+rVV10": -1.33, "HSE06-D3(BJ)": -1.33, "optB88-vdW": -1.61, "rev-vdW-DF2": -1.03, "ωB97M-V": -1.5}, "agreement": "The slab's 5 methods with dispersion agree on the sign, and span 0.58 eV, or 44% of r²SCAN+rVV10's value."}, "relaxed_poses_above_the_lowest_in_r²SCAN+rVV10_eV": "0.00 (it reacted), 0.19, 0.21, 0.25, 0.28, 0.34, 0.40. These are the relaxations' own energies, before any search for a lower magnetic state.", "held_by": "1 bond between its Hf and the face's O and 2 hydrogen bonds between its O and the face's H", "shortest_distances_Å": {"its Hf to the face's O": 2.43, "its O to the face's H": 2.0}, "its_most_stretched_bond": "Hf–O, by 5%", "states": {"the surface alone": {"bonded_neighbours_Å": {"O111": "H112 0.97, Si82 1.62", "H112": "O111 0.97"}, "bader_charges_e": {"O111": -1.47, "H112": 0.62}, "gap_eV": {"r²SCAN+rVV10": 4.45, "HSE06-D3(BJ)": 5.21}, "band_edges_from_the_vacuum_eV": {"r²SCAN+rVV10": {"highest_filled": -5.58, "lowest_empty": -1.13}, "HSE06-D3(BJ)": {"highest_filled": -6.24, "lowest_empty": -1.03}}, "dipole_e_Å": -0.1}, "the free molecule": {"bonded_neighbours_Å": {"Hf116": "O121 1.92, O163 1.92, O135 1.92, O149 1.92"}, "bader_charges_e": {"Hf116": 2.64}, "homo_lumo_gap_eV": {"r²SCAN+rVV10": 5.77, "HSE06-D3(BJ)": 6.29}}, "the bound molecule": {"bonded_neighbours_Å": {"O111": "H112 1.00, Si82 1.66, Hf116 2.43", "H112": "O111 1.00", "Hf116": "O135 1.93, O163 1.95, O149 1.95, O121 2.01, O111 2.43"}, "bader_charges_e": {"O111": -1.5, "H112": 0.62, "Hf116": 2.66, "sum over the atoms from the gas": 0.0}, "gap_eV": {"r²SCAN+rVV10": 4.51, "HSE06-D3(BJ)": 5.32}, "dipole_e_Å": -0.03}}, "vibrations": {"method": "r²SCAN+rVV10, harmonic, with imaginary wavenumbers written as negative", "moving_atoms": "C16H38HfO5", "zero_point_energy_less_the_reactants_eV": 0.1, "wavenumbers_per_cm": [3213, 3158, 3129, 3127, 3122, 3118, 3117, 3116, 3113, 3111, 3110, 3109, 3104, 3102, 3100, 3098, 3097, 3096, 3095, 3091, 3089, 3088, 3084, 3083, 3080, 3045, 3034, 3031, 3027, 3026, 3025, 3022, 3021, 3018, 3016, 3009, 3009, 3004, 1517, 1510, 1509, 1502, 1496, 1494, 1492, 1491, 1489, 1488, 1486, 1484, 1483, 1477, 1474, 1472, 1470, 1468, 1465, 1463, 1462, 1460, 1459, 1456, 1408, 1405, 1401, 1399, 1381, 1378, 1377, 1375, 1374, 1372, 1370, 1366, 1258, 1256, 1254, 1253, 1250, 1249, 1247, 1245, 1242, 1221, 1197, 1189, 1186, 1155, 1047, 1046, 1045, 1045, 1041, 1039, 1037, 1036, 1034, 1006, 972, 954, 950, 947, 944, 930, 915, 912, 910, 909, 907, 906, 905, 905, 801, 793, 789, 788, 776, 690, 613, 558, 541, 533, 527, 485, 480, 478, 474, 469, 460, 458, 457, 392, 386, 380, 373, 370, 369, 363, 356, 354, 340, 324, 314, 299, 290, 282, 278, 276, 269, 266, 259, 250, 248, 242, 225, 203, 196, 184, 176, 155, 141, 132, 126, 120, 113, 108, 97, 92, 89, 83, 74, 71, 66, 52, 47, 42, 36, 33, 26, 22]}, "positions_Å": "Si82 2.35 26.54 15.47; O111 3.00 25.54 16.63; H112 3.60 24.88 16.17; Hf116 3.10 25.04 19.00; C117 3.98 20.93 17.67; C118 3.54 21.88 18.79; C119 4.69 22.00 19.79; C120 2.28 21.35 19.46; O121 3.25 23.18 18.25; H122 4.38 20.01 18.10; H123 3.15 20.65 17.02; H124 4.77 21.37 17.05; H125 5.60 22.36 19.30; H126 4.91 21.03 20.24; H127 4.42 22.70 20.57; H128 1.98 22.01 20.27; H129 2.45 20.35 19.88; H130 1.47 21.28 18.73; C131 4.83 24.70 22.47; C132 3.31 24.59 22.28; C133 2.63 25.73 23.01; C134 2.80 23.26 22.83; O135 3.01 24.66 20.89; H136 5.18 25.67 22.11; H137 5.08 24.62 23.53; H138 5.36 23.92 21.92; H139 2.96 25.77 24.05; H140 2.86 26.69 22.54; H141 1.54 25.61 23.01; H142 1.73 23.16 22.62; H143 3.31 22.41 22.37; H144 2.95 23.20 23.91; C145 6.77 27.08 19.73; C146 5.36 27.26 19.17; C147 4.48 28.01 20.17; C148 5.40 28.02 17.85; O149 4.82 25.96 18.92; H150 7.22 28.05 19.96; H151 6.74 26.48 20.64; H152 7.39 26.58 18.99; H153 4.46 27.49 21.13; H154 3.46 28.09 19.79; H155 4.86 29.02 20.33; H156 5.92 28.98 17.95; H157 5.94 27.43 17.10; H158 4.39 28.21 17.50; C159 -0.64 25.35 18.88; C160 0.23 26.55 19.23; C161 0.15 26.84 20.72; C162 -0.16 27.80 18.44; O163 1.56 26.23 18.87; H164 -1.69 25.52 19.15; H165 -0.58 25.13 17.81; H166 -0.29 24.47 19.43; H167 -0.86 27.13 21.00; H168 0.84 27.64 20.99; H169 0.42 25.94 21.28; H170 -1.19 28.10 18.65; H171 -0.04 27.63 17.37; H172 0.49 28.64 18.71"}, "reactions": [{"sort": "exchange of its OtBu with the face's O–H", "equation": "O–H* + Hf(OtBu)₄ → O–Hf(OtBu)₃* + tBuOH", "reacting_bonds": {"where_the_path's_search_began": "at an OH bonded to one Si, with that group's own hydrogen", "bonds_to_form": ["H112–O149", "Hf116–O111"], "bonds_to_break": ["O111–H112"], "bonds_free_to_break_or_stay": ["Hf116–O149"]}, "outcome": "One saddle was found on the path. The product has a lower form, which a learned potential found and DFT relaxed, and the way to it wasn't calculated.", "doubts": ["Some of these results are doubtful; see the notes after them."], "values": [{"quantity": "barrier, from the bound molecule to the highest saddle", "eV": {"r²SCAN+rVV10": 0.34, "HSE06-D3(BJ)": 0.34, "optB88-vdW": 0.33, "rev-vdW-DF2": 0.32, "ωB97M-V": 0.41}, "agreement": "The slab's 5 methods with dispersion span 0.09 eV, or 26% of r²SCAN+rVV10's value."}, {"quantity": "energy of the highest saddle, from the reactants apart", "eV": {"r²SCAN+rVV10": -0.99, "HSE06-D3(BJ)": -1.0, "optB88-vdW": -1.28, "rev-vdW-DF2": -0.72, "ωB97M-V": -1.09}, "agreement": "The slab's 5 methods with dispersion agree on the sign, and span 0.56 eV, or 57% of r²SCAN+rVV10's value."}, {"quantity": "reaction energy with all the products on the surface, from the reactants apart", "eV": {"r²SCAN+rVV10": -1.26, "HSE06-D3(BJ)": -1.26, "optB88-vdW": -1.54, "rev-vdW-DF2": -0.94, "ωB97M-V": -1.47}, "agreement": "The slab's 5 methods with dispersion agree on the sign, and span 0.60 eV, or 48% of r²SCAN+rVV10's value."}, {"quantity": "reaction energy with the by-product in the gas, from the reactants apart", "eV": {"r²SCAN+rVV10": -0.97, "HSE06-D3(BJ)": -1.12, "optB88-vdW": -1.19, "rev-vdW-DF2": -0.81, "ωB97M-V": -1.08}, "agreement": "The slab's 5 methods with dispersion agree on the sign, and span 0.38 eV, or 39% of r²SCAN+rVV10's value."}, {"quantity": "the same, with the product in its settled form", "eV": {"r²SCAN+rVV10": -1.1, "HSE06-D3(BJ)": -1.22, "optB88-vdW": -1.27, "rev-vdW-DF2": -0.9, "ωB97M-V": -1.25}, "agreement": "The slab's 5 methods with dispersion agree on the sign, and span 0.37 eV, or 34% of r²SCAN+rVV10's value."}, {"quantity": "desorption energy of the by-product, which includes the surface's relaxation afterwards, with no barrier searched for", "eV": {"r²SCAN+rVV10": 0.29, "HSE06-D3(BJ)": 0.14, "optB88-vdW": 0.35, "rev-vdW-DF2": 0.13, "ωB97M-V": 0.39}, "agreement": "The slab's 5 methods with dispersion agree on the sign, and span 0.26 eV, or 90% of r²SCAN+rVV10's value."}], "states": [{"state": "the path's start", "is": "a minimum", "energy_eV": -1.15, "lengths_Å": {"H112–O149": 1.73, "Hf116–O111": 2.68, "O111–H112": 0.99, "Hf116–O149": 2.01}, "bonded_neighbours_Å": {"O111": "H112 0.99, Si82 1.64, Hf116 2.68", "H112": "O111 0.99", "Hf116": "O163 1.91, O135 1.91, O121 1.96, O149 2.01, O111 2.68", "O149": "C146 1.44, Hf116 2.01"}, "bader_charges_e": {"O111": -1.5, "H112": 0.63, "Hf116": 2.65, "O149": -1.23, "sum over the atoms from the gas": 0.04}, "gap_eV": {"r²SCAN+rVV10": 4.33, "HSE06-D3(BJ)": 4.97}, "dipole_e_Å": 0.34}, {"state": "the saddle", "is": "a saddle", "energy_eV": -0.99, "lengths_Å": {"H112–O149": 1.22, "Hf116–O111": 2.32, "O111–H112": 1.2, "Hf116–O149": 2.14}, "angles_deg": {"O111–H112–O149": 146, "Hf116–O149–H112": 79, "H112–O111–Hf116": 72, "O149–Hf116–O111": 63}, "imaginary_wavenumber_per_cm": 708, "bonded_neighbours_Å": {"O111": "H112 1.20, Si82 1.63, Hf116 2.32", "H112": "O111 1.20, O149 1.22, Hf116 2.26", "Hf116": "O163 1.91, O135 1.93, O121 1.95, O149 2.14, O111 2.32, H112 2.26", "O149": "H112 1.22, C146 1.46, Hf116 2.14"}, "bader_charges_e": {"O111": -1.54, "H112": 0.62, "Hf116": 2.67, "O149": -1.22}, "gap_eV": {"r²SCAN+rVV10": 4.28, "HSE06-D3(BJ)": 4.88}, "dipole_e_Å": 0.41}, {"state": "the path's end", "is": "a minimum", "energy_eV": -1.26, "lengths_Å": {"H112–O149": 0.97, "Hf116–O111": 2.08, "O111–H112": 1.97, "Hf116–O149": 2.31}, "bonded_neighbours_Å": {"O111": "Si82 1.61, Hf116 2.08", "H112": "O149 0.97", "Hf116": "O163 1.91, O121 1.95, O135 1.97, O111 2.08, O149 2.31", "O149": "H112 0.97, C146 1.49, Hf116 2.31"}, "bader_charges_e": {"O111": -1.57, "H112": 0.61, "Hf116": 2.68, "O149": -1.17}, "gap_eV": {"r²SCAN+rVV10": 4.26, "HSE06-D3(BJ)": 4.91}, "dipole_e_Å": 0.35}, {"state": "the surface after the step", "is": "a minimum", "lengths_Å": {"Hf116–O111": 1.95}, "bonded_neighbours_Å": {"O111": "Si82 1.61, Hf116 1.95", "Hf116": "O163 1.91, O135 1.94, O121 1.95, O111 1.95"}, "bader_charges_e": {"O111": -1.53, "Hf116": 2.65}, "gap_eV": {"r²SCAN+rVV10": 4.23, "HSE06-D3(BJ)": 4.89}, "band_edges_from_the_vacuum_eV": {"r²SCAN+rVV10": {"highest_filled": -4.96, "lowest_empty": -0.74}, "HSE06-D3(BJ)": {"highest_filled": -5.63, "lowest_empty": -0.74}}, "dipole_e_Å": 0.31}, {"state": "the leaving gas", "is": "a molecule of C₄H₁₀O", "lengths_Å": {"H112–O149": 0.96}, "bonded_neighbours_Å": {"H112": "O149 0.96", "O149": "H112 0.96, C146 1.44"}, "bader_charges_e": {"H112": 0.55, "O149": -1.11}, "homo_lumo_gap_eV": {"r²SCAN+rVV10": 6.23, "HSE06-D3(BJ)": 6.82}}, {"state": "the settled product", "bonded_neighbours_Å": {"O111": "Si82 1.60, Hf116 1.98", "Hf116": "O163 1.92, O135 1.96, O121 1.97, O111 1.98, N113 2.57"}, "bader_charges_e": {"O111": -1.54, "Hf116": 2.67}, "gap_eV": {"r²SCAN+rVV10": 4.33, "HSE06-D3(BJ)": 5.11}, "dipole_e_Å": 0.08}], "vibrations_at_its_top": {"method": "r²SCAN+rVV10, harmonic, with imaginary wavenumbers written as negative", "moving_atoms": "C16H39HfO5", "zero_point_energy_less_the_reactants_eV": 0.01, "wavenumbers_per_cm": [3371, 3296, 3155, 3132, 3130, 3125, 3123, 3117, 3116, 3112, 3112, 3110, 3108, 3106, 3102, 3102, 3101, 3099, 3099, 3098, 3096, 3095, 3091, 3090, 3086, 3086, 3032, 3031, 3031, 3027, 3025, 3025, 3023, 3022, 3020, 3014, 3011, 3008, 1756, 1515, 1514, 1508, 1504, 1498, 1494, 1493, 1491, 1489, 1489, 1487, 1483, 1481, 1478, 1476, 1473, 1470, 1470, 1467, 1466, 1462, 1459, 1458, 1455, 1409, 1406, 1405, 1401, 1383, 1381, 1378, 1376, 1375, 1373, 1373, 1371, 1282, 1264, 1259, 1256, 1252, 1249, 1247, 1247, 1224, 1219, 1197, 1194, 1191, 1184, 1134, 1059, 1050, 1048, 1046, 1043, 1041, 1040, 1037, 1037, 1009, 959, 954, 949, 948, 946, 930, 921, 917, 916, 912, 911, 909, 908, 907, 828, 795, 790, 789, 758, 676, 585, 552, 542, 533, 531, 526, 482, 480, 473, 472, 465, 461, 455, 424, 381, 373, 372, 366, 360, 358, 356, 350, 340, 320, 316, 309, 303, 287, 279, 272, 271, 266, 263, 257, 256, 244, 221, 210, 202, 194, 191, 179, 148, 129, 127, 122, 111, 108, 105, 95, 90, 83, 80, 72, 66, 61, 56, 45, 37, 35, 29, 25, -670]}, "positions_Å": {"the saddle": "Si82 2.21 4.97 15.55; O111 2.71 4.17 16.88; H112 3.75 4.51 17.40; Hf116 2.89 3.10 18.94; C117 4.31 -0.11 19.84; C118 3.26 -0.10 18.74; C119 1.93 -0.65 19.24; C120 3.76 -0.93 17.56; O121 3.04 1.26 18.32; H122 4.50 -1.14 20.17; H123 5.25 0.31 19.48; H124 3.98 0.47 20.69; H125 1.56 -0.06 20.08; H126 2.04 -1.69 19.56; H127 1.18 -0.62 18.44; H128 2.99 -1.09 16.81; H129 4.09 -1.90 17.91; H130 4.62 -0.45 17.08; C131 4.80 2.35 22.70; C132 3.48 2.87 22.16; C133 3.20 4.26 22.72; C134 2.33 1.93 22.53; O135 3.56 2.95 20.74; H136 5.62 3.02 22.43; H137 4.76 2.27 23.79; H138 5.03 1.36 22.30; H139 3.12 4.22 23.81; H140 4.02 4.95 22.47; H141 2.27 4.66 22.32; H142 1.41 2.27 22.06; H143 2.54 0.91 22.19; H144 2.19 1.90 23.61; C145 3.74 6.28 19.65; C146 4.95 5.60 19.01; C147 5.54 6.50 17.95; C148 5.99 5.21 20.04; O149 4.50 4.38 18.35; H150 4.04 7.19 20.18; H151 3.01 6.56 18.89; H152 3.25 5.62 20.38; H153 4.79 6.75 17.20; H154 6.39 6.02 17.46; H155 5.91 7.44 18.38; H156 6.33 6.09 20.59; H157 5.58 4.48 20.74; H158 6.85 4.76 19.53; C159 -1.20 3.26 19.03; C160 -0.16 4.25 19.54; C161 -0.40 4.55 21.02; C162 -0.17 5.55 18.75; O163 1.11 3.65 19.39; H164 -2.21 3.65 19.16; H165 -1.02 3.05 17.98; H166 -1.12 2.32 19.58; H167 -1.38 5.00 21.16; H168 0.36 5.24 21.40; H169 -0.36 3.63 21.61; H170 -1.15 6.04 18.81; H171 0.07 5.36 17.70; H172 0.57 6.24 19.15", "the surface after the step": "Si82 2.22 4.99 15.48; O111 2.72 4.11 16.74; Hf116 3.10 3.09 18.35; C117 4.18 0.17 20.16; C118 3.35 -0.09 18.91; C119 1.95 -0.58 19.28; C120 4.03 -1.08 17.98; O121 3.21 1.15 18.21; H122 4.33 -0.76 20.72; H123 5.16 0.56 19.88; H124 3.69 0.89 20.81; H125 1.44 0.16 19.90; H126 2.01 -1.52 19.83; H127 1.35 -0.75 18.38; H128 3.43 -1.27 17.09; H129 4.19 -2.04 18.49; H130 5.01 -0.72 17.65; C131 6.73 4.70 20.06; C132 5.21 4.79 20.06; C133 4.75 6.15 19.55; C134 4.65 4.50 21.45; O135 4.71 3.79 19.16; H136 7.12 4.91 19.06; H137 7.16 5.41 20.76; H138 7.04 3.69 20.35; H139 5.13 6.96 20.19; H140 5.11 6.32 18.53; H141 3.66 6.21 19.55; H142 3.55 4.51 21.42; H143 4.97 3.51 21.78; H144 4.99 5.24 22.17; C159 -0.66 3.09 19.39; C160 0.39 4.10 19.83; C161 0.33 4.35 21.33; C162 0.22 5.41 19.06; O163 1.67 3.56 19.52; H164 -1.67 3.47 19.60; H165 -0.58 2.90 18.32; H166 -0.53 2.14 19.91; H167 -0.65 4.73 21.61; H168 1.08 5.07 21.63; H169 0.51 3.41 21.87; H170 -0.76 5.85 19.28; H171 0.29 5.23 17.98; H172 0.99 6.13 19.35"}, "notes_on_the_results": {"doubts": ["In the saddle the molecule comes within 2.2 Å of its periodic image, so the values are those of a crowded layer."]}}, {"sort": "exchange of its OtBu with the face's N–H", "equation": "N–H* + Hf(OtBu)₄ → N–Hf(OtBu)₃* + tBuOH", "reacting_bonds": {"where_the_path's_search_began": "at an NH₂ bonded to one Si, with that group's own hydrogen", "bonds_to_form": ["H107–O135", "Hf116–N106"], "bonds_to_break": ["N106–H107"], "bonds_free_to_break_or_stay": ["Hf116–O135"]}, "outcome": "One saddle was found on the path. The product has a lower form, which a learned potential found and DFT relaxed, and the way to it wasn't calculated.", "doubts": ["Some of these results are doubtful; see the notes after them."], "values": [{"quantity": "barrier, from the bound molecule to the highest saddle", "eV": {"r²SCAN+rVV10": 0.67, "HSE06-D3(BJ)": 0.67, "optB88-vdW": 0.66, "rev-vdW-DF2": 0.64, "ωB97M-V": 0.78}, "agreement": "The slab's 5 methods with dispersion span 0.14 eV, or 21% of r²SCAN+rVV10's value."}, {"quantity": "energy of the highest saddle, from the reactants apart", "eV": {"r²SCAN+rVV10": -0.66, "HSE06-D3(BJ)": -0.66, "optB88-vdW": -0.96, "rev-vdW-DF2": -0.39, "ωB97M-V": -0.71}, "agreement": "The slab's 5 methods with dispersion agree on the sign, and span 0.57 eV, or 86% of r²SCAN+rVV10's value."}, {"quantity": "reaction energy with all the products on the surface, from the reactants apart", "eV": {"r²SCAN+rVV10": -1.11, "HSE06-D3(BJ)": -1.08, "optB88-vdW": -1.39, "rev-vdW-DF2": -0.78, "ωB97M-V": -1.27}, "agreement": "The slab's 5 methods with dispersion agree on the sign, and span 0.61 eV, or 55% of r²SCAN+rVV10's value."}, {"quantity": "reaction energy with the by-product in the gas, from the reactants apart", "eV": {"r²SCAN+rVV10": -0.11, "HSE06-D3(BJ)": -0.23, "optB88-vdW": -0.3, "rev-vdW-DF2": 0.03, "ωB97M-V": -0.19}, "agreement": "The slab's 5 methods with dispersion lie on both sides of zero, and span 0.33 eV, or 300% of r²SCAN+rVV10's value."}, {"quantity": "the same, with the product in its settled form", "eV": {"r²SCAN+rVV10": -0.34, "HSE06-D3(BJ)": -0.42, "optB88-vdW": -0.48, "rev-vdW-DF2": -0.11, "ωB97M-V": -0.47}, "agreement": "The slab's 5 methods with dispersion agree on the sign, and span 0.37 eV, or 109% of r²SCAN+rVV10's value."}, {"quantity": "desorption energy of the by-product, which includes the surface's relaxation afterwards, with no barrier searched for", "eV": {"r²SCAN+rVV10": 1.0, "HSE06-D3(BJ)": 0.85, "optB88-vdW": 1.09, "rev-vdW-DF2": 0.81, "ωB97M-V": 1.08}, "agreement": "The slab's 5 methods with dispersion agree on the sign, and span 0.28 eV, or 28% of r²SCAN+rVV10's value."}], "states": [{"state": "the saddle", "is": "a saddle", "energy_eV": -0.66, "lengths_Å": {"H107–O135": 1.19, "Hf116–N106": 2.29, "N106–H107": 1.34, "Hf116–O135": 2.22}, "angles_deg": {"N106–H107–O135": 144, "Hf116–O135–H107": 78, "H107–N106–Hf116": 73, "O135–Hf116–N106": 64}, "imaginary_wavenumber_per_cm": 962, "bonded_neighbours_Å": {"N106": "H108 1.02, H107 1.34, Si76 1.72, Hf116 2.29", "H107": "O135 1.19, N106 1.34, Hf116 2.28", "Hf116": "O121 1.90, O149 1.92, O163 1.99, O135 2.22, H107 2.28, N106 2.29", "O135": "H107 1.19, C132 1.45, Hf116 2.22"}, "bader_charges_e": {"N106": -1.77, "H107": 0.57, "Hf116": 2.66, "O135": -1.23}, "gap_eV": {"r²SCAN+rVV10": 4.29, "HSE06-D3(BJ)": 5.03}, "dipole_e_Å": 0.2}, {"state": "the path's end", "is": "a minimum", "energy_eV": -1.11, "lengths_Å": {"H107–O135": 0.98, "Hf116–N106": 2.08, "N106–H107": 2.92, "Hf116–O135": 2.36}, "bonded_neighbours_Å": {"N106": "H108 1.02, Si76 1.69, Hf116 2.08", "H107": "O135 0.98", "Hf116": "O121 1.93, O149 1.97, O163 1.99, O135 2.36, N106 2.08", "O135": "H107 0.98, C132 1.47, Hf116 2.36"}, "bader_charges_e": {"N106": -1.81, "H107": 0.6, "Hf116": 2.63, "O135": -1.19}, "gap_eV": {"r²SCAN+rVV10": 4.33, "HSE06-D3(BJ)": 4.98}, "dipole_e_Å": 0.25}, {"state": "the surface after the step", "is": "a minimum", "lengths_Å": {"Hf116–N106": 2.05}, "bonded_neighbours_Å": {"N106": "H108 1.02, Si76 1.70, Hf116 2.05", "Hf116": "O121 1.90, O149 1.94, O163 1.96, N106 2.05"}, "bader_charges_e": {"N106": -1.81, "Hf116": 2.59}, "gap_eV": {"r²SCAN+rVV10": 4.15, "HSE06-D3(BJ)": 4.73}, "band_edges_from_the_vacuum_eV": {"r²SCAN+rVV10": {"highest_filled": -4.76, "lowest_empty": -0.61}, "HSE06-D3(BJ)": {"highest_filled": -5.42, "lowest_empty": -0.69}}, "dipole_e_Å": 0.44}, {"state": "the settled product", "bonded_neighbours_Å": {"N106": "H108 1.02, Si76 1.67, Hf116 2.13", "Hf116": "O149 1.92, O121 1.94, O163 1.95, O104 2.41, N106 2.13"}, "bader_charges_e": {"N106": -1.84, "Hf116": 2.63}, "gap_eV": {"r²SCAN+rVV10": 4.4, "HSE06-D3(BJ)": 5.27}, "dipole_e_Å": -0.02}], "notes_on_the_results": {"doubts": ["In the saddle the molecule comes within 2.4 Å of its periodic image, so the values are those of a crowded layer."]}}], "other_sorts_that_were_searched": [{"sort": "a reaction in which the face's N–Si bond parts", "equation": "Hf(OtBu)₄ → HfC₁₆H₃₆O₄*, with new covalent bonds", "outcome": "A proposed pose had this reaction, but DFT found no way to it from the gas."}], "rates": {"about": "Rates are by transition-state theory, from each named method's energies on r²SCAN+rVV10's structures, with a value for each temperature. The spread is the range of the methods' logarithms. rev-vdW-DF2 and optB88-vdW are close kin, so their agreement shows little. Gases are ideal, with their translation, rigid rotation, symmetry number and spin. Calculated vibrations are r²SCAN+rVV10's harmonic ones, of the whole molecule and of the surface's light atoms that it engages. A small imaginary one counts as real, and any under 50 cm⁻¹ is raised to that. Estimated vibrations come from a rule of ours, which turns a gas's rigid motions into soft vibrations and is fitted to calculated ones, so their prefactors are only typical ones. On 919 calculated states, most of them outside that fit, it misses the free energy's thermal part by 12% on average (about 13-fold in a rate at 280 °C), and by far more with bulky ligands, so it's shifted to match a like calculated state where there is one. Every site is taken to cover 0.2 nm², to match the calculated one, to ignore its neighbours and to trap each molecule that strikes it while it's empty. Desorption follows from that by detailed balance. “At once” marks a constant over kT/h, about 10¹³ s⁻¹, where this theory fails and no spread is given. A reaction's rate is how fast an unreacted site is converted for good, if that were its only reaction. A product can fall back until its by-product leaves, or until a further step uses it up, which is assumed to take a second. Only the time that a site spends unreacted is counted, so a rate can exceed that step's. The rate includes the wait for a molecule, so it can't exceed the collisions, and methods that all reach that limit may still differ on the barrier. Tunnelling, other conformers and a weakly bound molecule's free gliding are left out, so the spread isn't the whole error. These are single steps on an ideal face, and not rates of growth.", "celsius": [150, 250, 350, 450], "gas_pressure_Pa": 10, "log10_collisions_with_a_site_per_second": [4.1, 4.0, 4.0, 4.0], "the_whole_molecule": {"vibrations": "calculated", "entropy_of_adsorption_J_per_mol_K_at_250_C_and_1_bar": -283, "desorption": {"log10_prefactor_per_second_at_250_C": 22.6, "arrhenius_activation_energy_eV_at_250_C": {"r²SCAN+rVV10": 1.23, "optB88-vdW": 1.52, "HSE06-D3(BJ)": 1.24, "ωB97M-V": 1.4}, "log10_rate_constant_per_second": {"r²SCAN+rVV10": [7.9, 10.7, 12.6, "at once"], "rev-vdW-DF2": [11.4, "at once", "at once", "at once"], "optB88-vdW": [4.5, 8.0, 10.3, 12.0], "HSE06-D3(BJ)": [7.9, 10.7, 12.6, "at once"], "ωB97M-V": [5.9, 9.1, 11.3, 12.8], "spread": [6.9, null, null, null]}}, "log10_share_of_sites_taken_if_it_did_not_react": {"r²SCAN+rVV10": [-3.8, -6.7, -8.6, -10.0], "rev-vdW-DF2": [-7.3, -9.5, -11.0, -12.1], "optB88-vdW": [-0.6, -4.0, -6.3, -8.0], "HSE06-D3(BJ)": [-3.8, -6.7, -8.6, -10.0], "ωB97M-V": [-1.8, -5.1, -7.3, -8.8], "spread": [6.7, 5.5, 4.7, 4.1]}}, "reactions": [{"equation": "O–H* + Hf(OtBu)₄ → O–Hf(OtBu)₃* + tBuOH", "vibrations": "calculated", "over_its_transition_state_from_the_bound_molecule": {"log10_prefactor_per_second_at_250_C": 12.7, "arrhenius_activation_energy_eV_at_250_C": {"r²SCAN+rVV10": 0.27, "rev-vdW-DF2": 0.24, "optB88-vdW": 0.26, "HSE06-D3(BJ)": 0.26, "ωB97M-V": 0.33}, "log10_rate_constant_per_second": {"r²SCAN+rVV10": [9.5, 10.1, 10.5, 10.8], "rev-vdW-DF2": [9.8, 10.3, 10.7, 11.0], "optB88-vdW": [9.6, 10.2, 10.6, 10.9], "HSE06-D3(BJ)": [9.5, 10.1, 10.5, 10.8], "ωB97M-V": [8.7, 9.4, 10.0, 10.3], "spread": [1.1, 0.9, 0.7, 0.7]}}, "log10_reverse_rate_constant_per_second": {"r²SCAN+rVV10": [11.1, 11.5, 11.7, 11.9], "rev-vdW-DF2": [11.7, 12.0, 12.1, 12.3], "optB88-vdW": [11.3, 11.6, 11.8, 12.0], "HSE06-D3(BJ)": [11.3, 11.6, 11.8, 12.0], "ωB97M-V": [9.8, 10.4, 10.8, 11.1], "spread": [1.9, 1.6, 1.3, 1.2]}, "desorption_of_its_by_product": "at once", "log10_chance_that_a_colliding_molecule_reacts_before_it_leaves": {"r²SCAN+rVV10": [0.0, -0.7, -2.1, -3.2], "rev-vdW-DF2": [-1.6, -3.2, -4.3, -5.0], "optB88-vdW": [0.0, 0.0, -0.2, -1.2], "HSE06-D3(BJ)": [0.0, -0.7, -2.1, -3.1], "ωB97M-V": [0.0, -0.2, -1.3, -2.5], "spread": [1.6, 3.2, 4.1, 3.8]}, "log10_rate_per_site_per_second_if_it_were_the_only_reaction": {"r²SCAN+rVV10": [4.1, 3.3, 1.9, 0.8], "rev-vdW-DF2": [2.4, 0.8, -0.3, -1.1], "optB88-vdW": [4.1, 4.0, 3.8, 2.8], "HSE06-D3(BJ)": [4.1, 3.4, 1.9, 0.9], "ωB97M-V": [4.1, 3.9, 2.7, 1.5], "spread": [1.7, 3.2, 4.1, 3.9]}}, {"equation": "N–H* + Hf(OtBu)₄ → N–Hf(OtBu)₃* + tBuOH", "vibrations": "calculated and estimated", "over_its_transition_state_from_the_bound_molecule": {"log10_prefactor_per_second_at_250_C": 12.7, "log10_rate_constant_per_second": {"r²SCAN+rVV10": [5.6, 6.9, 7.8, 8.5], "rev-vdW-DF2": [5.9, 7.2, 8.1, 8.7], "optB88-vdW": [5.7, 7.1, 8.0, 8.6], "HSE06-D3(BJ)": [5.5, 6.9, 7.8, 8.5], "ωB97M-V": [4.2, 5.8, 6.9, 7.7], "spread": [1.7, 1.4, 1.2, 1.0]}}, "log10_rate_per_site_per_second_if_it_were_the_only_reaction": {"r²SCAN+rVV10": [1.6, 0.2, -0.8, -1.5], "rev-vdW-DF2": [-1.5, -2.4, -2.9, -3.4], "optB88-vdW": [3.9, 3.0, 1.6, 0.6], "HSE06-D3(BJ)": [1.7, 0.2, -0.8, -1.5], "ωB97M-V": [2.3, 0.7, -0.4, -1.1], "spread": [5.4, 5.4, 4.5, 4.0]}}]}, "notes_on_the_results": {"doubts": ["The bound molecule comes within 2.1 Å of its periodic image, so its energy includes that contact.", "The search for poses also met a reacted state at about -1.5 eV in r²SCAN+rVV10, below the bound molecule and every product on the surface that is given. No path to it is given, so the molecule may be held more firmly than these values and rates suggest."]}, "run_times": ["placing of the adsorbate's starts, by geometry alone: 11 s on 4 vCPUs (Intel Xeon).", "relaxations with a learned potential, and not DFT, 2 runs (172 atoms): 2 to 89 s each on one shared H100.", "anneals by molecular dynamics, and relaxations with a learned potential, and not DFT, 4 runs (157 to 172 atoms): 41 to 73 s each on one shared H100.", "search for poses with the learned potential PET-MAD-S 1.6.0 and D3 (172 atoms): 2,005 s on 16 vCPUs (AMD EPYC).", "r²SCAN+rVV10 relaxation, with the learned potential PET-MAD choosing the steps, 19 runs (115 to 172 atoms): 37 to 290 s each on 16 vCPUs (AMD EPYC, Intel Xeon).", "r²SCAN+rVV10 single point, with a search for lower electronic states, 20 runs (115 to 172 atoms): 62 to 364 s each on 16 vCPUs (AMD EPYC, Intel Xeon).", "r²SCAN+rVV10 relaxation of a molecule in the DFT code, with the learned potential PET-MAD choosing the steps (57 atoms): 172 s on 16 vCPUs (AMD EPYC).", "r²SCAN+rVV10 single point of a molecule in the DFT code, with a search for lower electronic states (57 atoms): 72 s on 16 vCPUs (AMD EPYC).", "search for the step's paths with the learned potential PET-MAD and D3(BJ), 2 runs (172 atoms): 5,678 to 6,841 s each on 16 vCPUs (AMD EPYC, Intel Xeon).", "first guesses at the step's saddles with the learned potential PET-MAD and D3(BJ), 2 runs (172 atoms): 712 to 1,116 s each on 16 vCPUs (AMD EPYC).", "searches for saddles and their ends with a learned potential, and not DFT, 6 runs (172 atoms): 40 to 415 s each on one shared H100.", "turning groups about their bonds, with no energies, 2 runs: 5 to 6 s each on 4 vCPUs (AMD EPYC).", "checks of the proposed structures with the learned potential PET-MAD and D3(BJ), 2 runs (172 atoms): 712 to 1,326 s each on 8 vCPUs (AMD EPYC).", "r²SCAN+rVV10 search for saddles and their ends in the DFT code, with the learned potential PET-MAD choosing the steps, 3 runs (172 atoms): 1,072 to 4,153 s each on 32 vCPUs (AMD EPYC, Intel Xeon).", "r²SCAN+rVV10 relaxation of a molecule in the DFT code, with the learned potential PET-MAD choosing the steps, 2 runs (15 atoms): 35 to 38 s each on 8 vCPUs (AMD EPYC).", "r²SCAN+rVV10 single point of a molecule in the DFT code, with a search for lower electronic states, 2 runs (15 atoms): 27 to 32 s each on 8 vCPUs (AMD EPYC).", "rev-vdW-DF2 single point, with a search for lower electronic states, 5 runs (115 to 172 atoms): 69 to 169 s each on 16 vCPUs (AMD EPYC, Intel Xeon).", "optB88-vdW single point, with a search for lower electronic states, 5 runs (115 to 172 atoms): 64 to 125 s each on 16 vCPUs (AMD EPYC, Intel Xeon).", "HSE06-D3(BJ) single point, with a search for lower electronic states, 5 runs (115 to 172 atoms): 145 to 673 s each on 16 vCPUs (AMD EPYC, Intel Xeon).", "ωB97M-V single point, with a search for lower electronic states, 4 runs (115 to 172 atoms): 637 to 2,203 s each on 16 vCPUs (AMD EPYC, Intel Xeon).", "rev-vdW-DF2 single point of a molecule in the DFT code, with a search for lower electronic states (57 atoms): 38 s on 16 vCPUs (AMD EPYC).", "optB88-vdW single point of a molecule in the DFT code, with a search for lower electronic states (57 atoms): 37 s on 16 vCPUs (AMD EPYC).", "HSE06-D3(BJ) single point of a molecule in the DFT code, with a search for lower electronic states (57 atoms): 13 s on one H200.", "ωB97M-V single point of a molecule in the DFT code, with a search for lower electronic states (57 atoms): 29 s on one H200.", "rev-vdW-DF2 single point of a molecule in the DFT code, with a search for lower electronic states, 2 runs (15 atoms): 35 to 36 s each on 8 vCPUs (Intel Xeon).", "optB88-vdW single point of a molecule in the DFT code, with a search for lower electronic states, 2 runs (15 atoms): 35 to 41 s each on 8 vCPUs (Intel Xeon).", "HSE06-D3(BJ) single point of a molecule in the DFT code, with a search for lower electronic states, 2 runs (15 atoms): 47 to 51 s each on 8 vCPUs (Intel Xeon).", "ωB97M-V single point of a molecule in the DFT code, with a search for lower electronic states, 2 runs (15 atoms): 118 to 124 s each on 8 vCPUs (Intel Xeon).", "rev-vdW-DF2 single points on 4 structures in the DFT code, with a search for lower electronic states, 2 runs (172 atoms): 313 to 858 s each on 16 vCPUs (Intel Xeon).", "optB88-vdW single points on 4 structures in the DFT code, with a search for lower electronic states, 2 runs (172 atoms): 348 to 378 s each on 16 vCPUs (Intel Xeon).", "HSE06-D3(BJ) single points on 4 structures in the DFT code, with a search for lower electronic states, 2 runs (172 atoms): 1,038 to 1,302 s each on 16 vCPUs (AMD EPYC, Intel Xeon).", "a run of the DFT code that needed more memory, 2 runs (172 atoms): 472 to 2,149 s each on 16 vCPUs (AMD EPYC).", "ωB97M-V single points on 4 structures in the DFT code, with a search for lower electronic states (172 atoms): 4,266 s on 32 vCPUs (AMD EPYC).", "ωB97M-V single points on 4 structures in the DFT code, with a search for lower electronic states (172 atoms): 6,021 s on 16 vCPUs (AMD EPYC).", "r²SCAN+rVV10 force constants by finite differences in the DFT code, 23 runs (57 to 172 atoms): 180 to 3,485 s each on 16 vCPUs (AMD EPYC, Intel Xeon).", "ωB97M-V single point, with a search for lower electronic states (172 atoms): 748 s on 32 vCPUs (AMD EPYC).", "r²SCAN+rVV10 force constants by finite differences in the DFT code (15 atoms): 410 s on 8 vCPUs (AMD EPYC)."]}